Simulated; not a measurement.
{"formula": "ZrNI", "space_group": "R-3m", "property": "effective masses", "method": {"name": "r²SCAN+rVV10 without spin–orbit coupling or phonons, as the bare bands' conductivity masses, averaged over each edge's carriers at 300 K", "program": "The DFT code and BoltzTraP2 26.3.1", "known_error": "In our tests against HSE06 with spin–orbit coupling, r²SCAN's mean masses were 8% off for the electrons of 12 semiconductors and 13% off for the holes of nine, which were mostly too light."}, "notes": ["A carrier's mass is the harmonic mean over directions.", "The distance to the next band is the least at one k-point, among the states within 0.1 eV of the edge.", "Spin–orbit coupling on its heavy atoms can change the masses markedly.", "Spin–orbit coupling splits a degenerate valence top, and can make the holes' density-of-states mass lighter.", "Coordinates of k are in the reciprocal axes of the conventional cell.", "The remaining notes are on the crystal's structure and ground state.", "A real form can lie above another if it is made at high pressure or temperature. DFT can also misrank two forms, as r²SCAN puts rutile above anatase, and hcp Co above bcc.", "With spin–orbit coupling a gap in r²SCAN+rVV10 is usually too narrow, so it needn't be nearer the real one than the gap without."], "caution": "The crystal's structure or ground state is in some doubt; see the notes after the results.", "values": {"electron_mass_mₑ": 0.84, "electron_masses_by_direction_mₑ": {"in the ab plane": 0.56, "along c": 28}, "electron_density_of_states_mass_mₑ": 2.8, "effective_density_of_conduction_states_at_300_K_per_cm3": 1.2e+20, "conduction_bottom_at": "near k = (0.33, 0.33, 0)", "distance_to_the_next_conduction_band_eV": 1.23, "hole_mass_mₑ": 0.83, "hole_masses_by_direction_mₑ": {"in the ab plane": 0.63, "along c": 2.5}, "hole_density_of_states_mass_mₑ": 1.5, "effective_density_of_valence_states_at_300_K_per_cm3": 4.8e+19, "valence_top_at": "zone-boundary point k = (0, 0, 1.5)", "distance_to_the_next_valence_band_eV": 0.0}, "structure": {"cell": {"a": 3.724, "c": 31.555}, "sites": [["Zr", "6c", 0, 0, 0.207], ["N", "6c", 0, 0, 0.1392], ["I", "6c", 0, 0, 0.3899]], "relaxed_in": "r²SCAN+rVV10", "starting_structure": "a calculated one from the Materials Project"}, "ground_state": {"method": "r²SCAN+rVV10", "program": "dft", "energy_above_hull_meV_per_atom": 13, "magnetic_order": "none"}, "notes_on_the_results": {"notes": ["Two bands meet at the valence top.", "The remaining notes are on the crystal's structure and ground state.", "The crystal lies 13 meV per atom above another structure of this formula, one from the Materials Project in space group Pmmn.", "At its size, the gap in r²SCAN+rVV10 is typically 20 to 40% too narrow, by our tests, and can be under half the real one."]}, "run_times": {"this_property": ["r²SCAN+rVV10 single point with band energies, 4 runs (6 atoms, 196 k-points): from 6 s (bands at 1 k-point) to 12 s (bands at 148 k-points) on 4 vCPUs (AMD EPYC), summing to 34 s.", "r²SCAN+rVV10 single point with band energies, 3 runs (6 atoms, 196 k-points): from 7 s (bands at 254 k-points) to 11 s (bands at 320 k-points) on 16 vCPUs (AMD EPYC), summing to 27 s.", "BoltzTraP2, band interpolation and Boltzmann transport (6 atoms, 6 bands, 452 irreducible k-points): 29 s on 4 vCPUs (AMD EPYC).", "Together these used 11 vCPU-minutes."]}}